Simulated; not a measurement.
{"formula": "C10H6N2O4", "space_group": "P-1", "property": "point defect", "of": {"defect": "Cl on O's site", "site": ["O", "2i", 0.293, 0.4278, 0.9242]}, "method": {"name": "HSE06 supercell at one k-point, with the atoms held where r²SCAN+rVV10 left them after a search in PBEsol, and corrected for its size", "program": "VASP 6.6.1, with our DFT code for the band gap and the permittivities, and pydefect 0.10.1 for the correction"}, "notes": ["Charges from +1 to −1 were calculated, in a supercell of 88 atoms whose images lie 9.2 Å apart. There, at one mean-value k-point, away from Γ, VASP relaxed twelve defect structures with PBEsol, and then, with r²SCAN+rVV10, the best at each charge that the defect held. A relaxation stops, often at its first step in the second functional, once it is predicted to gain under 4 meV more in the first or 8 meV in the second, and that gain is counted. One that runs out of steps may have up to 50 meV left. The size correction (after Kumagai and Oba) uses a static permittivity of 2.7 to 4.7 by axis. Of three sites it is on the one that is lowest at a charge of +1, by 0.23 and 0.33 eV in PBEsol. Its other charges were started only there, and on another site its levels may differ. Of the four sites that O has, only three were calculated.", "Only the nearest neighbours are listed, so longer bonds may be left out.", "The remaining notes are on the crystal's structure and ground state.", "In a crystal of molecules, the gap in r²SCAN+rVV10 was typically 35 to 45% narrower than by G₀W₀ in our tests."], "caution": "Some of these results are doubtful; see the notes after them.", "structure": {"cell": {"a": 7.494, "b": 7.036, "c": 9.085, "alpha": 111.64, "beta": 104.01, "gamma": 91.12}, "sites": [["C", "2i", 0.0243, 0.192, 0.2433], ["C", "2i", 0.0602, 0.3358, 0.177], ["C", "2i", 0.0997, 0.2274, 0.4065], ["C", "2i", 0.1722, 0.5161, 0.2766], ["C", "2i", 0.2165, 0.4107, 0.5133], ["C", "2i", 0.2526, 0.5579, 0.4452], ["C", "2i", 0.3006, 0.468, 0.6851], ["C", "2i", 0.3696, 0.7424, 0.5438], ["C", "2i", 0.417, 0.6471, 0.7798], ["C", "2i", 0.4511, 0.7816, 0.7063], ["H", "2i", 0.0009, 0.6967, 0.952], ["H", "2i", 0.0692, 0.1127, 0.4519], ["H", "2i", 0.0653, 0.95, 0.8345], ["H", "2i", 0.2041, 0.6288, 0.2285], ["H", "2i", 0.3965, 0.8512, 0.4907], ["H", "2i", 0.4818, 0.6819, 0.908], ["O", "2i", 0.2071, 0.159, 0.6979], ["O", "2i", 0.293, 0.4278, 0.9242], ["O", "2i", 0.3349, 0.0112, 0.0551], ["O", "2i", 0.4021, 0.9061, 0.2556], ["N", "2i", 0.2648, 0.3424, 0.7747], ["N", "2i", 0.4203, 0.0322, 0.1943]], "relaxed_in": "r²SCAN+rVV10", "starting_structure": "a measured one from the Crystallography Open Database"}, "values": {"host_band_gap_eV": 2.84, "stable_charges": [1, 0], "transition_levels": [{"charges": "+1/0", "above_valence_band_eV": 0.61, "below_conduction_band_eV": 2.22}]}, "ground_state": {"method": "r²SCAN+rVV10", "program": "our DFT code", "energy_above_hull_meV_per_atom": 511, "magnetic_order": "none"}, "notes_on_the_results": {"notes": ["VASP then ran HSE06 on three of the defect's structures and on the perfect cell, with the atoms held. Those are the states that were stable in r²SCAN or might become so, and the hybrid hasn't tested any other charge. The valence-band top is the perfect cell's highest level, moved by r²SCAN's step from its k-point to the true top, and the gap of 2.8 eV is HSE06's by our DFT code.", "As the Fermi level rises through the gap, the defect's charge goes from +1 to 0. (+1/0) lies 0.61 eV above the valence-band top and 2.22 eV below the conduction-band bottom. No negative state was found to be stable in the gap (though the crossing (0/−1) lies only 0.22 eV inside the conduction band).", "Counting from the valence-band top, the study from r²SCAN+rVV10's energies, in the same gap, has (+1/0) at 0.66 eV; (0/−1) at 2.74 eV.", "At a charge of +1, it has 1 N at 1.75 Å, where O had 1 N at 1.23 Å, and lies 0.3 Å off the site. At a charge of 0, with one unpaired electron and 54% of the atoms' spin on one O and one N, it has 1 N at 1.79 Å, where O had 1 N at 1.23 Å, and lies 0.3 Å off the site.", "At a charge of 0, HSE06 leaves a force of 0.9 eV/Å, net of any in the perfect cell, on an atom, so that state might gain up to some tenths of an eV by relaxing.", "HSE06 often makes so wide a gap too narrow, by a few tenths of an eV or, in the widest, by over 2 eV, so levels may lie further from one edge or both than is given, and one just inside the true gap may be missed.", "The remaining notes are on the crystal's structure and ground state.", "The crystal's relaxation moved far from the starting structure.", "Its volume ends 10% smaller and its cell's b ends 9% shorter than in the measured structure from which it began. The calculation leaves out thermal and zero-point expansion."], "on_the_method": {"known_error": "Twenty donors' levels were 0.13 eV from measured ones on average, but the eight deeper than 0.1 eV were 0.3 off and the worst 1.2."}}, "run_times": {"this_property": ["Our DFT code, r²SCAN single point, 2 runs (44 atoms): 10 s (96 k-points) and 11 s (36 k-points) on 16 vCPUs (AMD EPYC).", "Our DFT code, r²SCAN single point with band energies, 3 runs (44 atoms): from 11 s (48 k-points, bands at 4 k-points) to 17 s (36 k-points, bands at 69 k-points) on 16 vCPUs, summing to 40 s.", "Our DFT code, HSE06 single point with band energies (44 atoms, 36 k-points, bands at 3 k-points): 4.1 min on 32 vCPUs (Intel Xeon).", "Our DFT code, r²SCAN DFPT Γ-point phonons, permittivity and Born charges with their ground state (44 atoms, 36 k-points, further k-points of its own for the field's response): 2.9 min on 16 vCPUs (Intel Xeon).", "pydefect, finite-size charge corrections, 13 runs: 2 to 4 s each on 4 vCPUs, summing to 38 s.", "Its runs, timed or not, include those on the perfect crystal, and the semilocal search for the defect's structures."]}}